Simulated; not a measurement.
{"formula": "Zr3CBi", "space_group": "Cmmm", "property": "optical response and colour of a metal", "method": {"name": "r²SCAN", "program": "dft", "known_error": "In our tests on 21 metals, its reflectance near 633 nm missed the measured one by 4 percentage points in the median, but by 19 to 28 in copper, TiN and AuAl₂, and in an earlier test by 38 in VN."}, "notes": ["The spectrum is that of independent particles, without local fields or spin–orbit coupling. The free electrons' damping isn't calculated, but taken as 0.1 eV. The transitions between bands are smeared by 0.1 eV, and their lifetimes, which would smooth peaks and dips, are left out.", "A reflectance is a flat surface's at normal incidence, and the colour is that of its mirror reflection in daylight. They and ε are means over polarisations. The film is free-standing and has that mean ε, and the sunlight is AM1.5G. The sphere is far smaller than the wavelength, and a value for a range is a mean over photon energy. The dip is the lowest clear local minimum from 390 to 750 nm, and its place is only rough.", "The lowest plasmon is taken as the first energy at which ε₁ rises through zero with an ε₂ under 2, or under 5 if that zero is sharp. The strongest peak of energy loss can lie far higher. Over 8 eV ε₁ often grazes zero, so the plasmon can be many eV wide, and another zero could have counted. Its energy hasn't been tested against measurement."], "caution": "The crystal's structure or ground state is in some doubt; see the notes after the results.", "values": {"unscreened_plasma_energy_of_free_electrons_eV": 3.03, "least_unscreened_plasma_energy_over_polarisations_eV": 2.38, "polarisation_of_plasmon_and_onset": "along c", "lowest_plasmon_eV": 17.24, "interband_onset_eV": null, "reflectance_percent": {"450 nm": 40, "550 nm": 46, "633 nm": 48, "650 nm": 49}, "permittivity_at_633_nm": {"ε1": 2.0, "ε2": 16}, "dip_in_reflectance": {"wavelength_nm": 440, "reflectance_percent": 40}, "interband_ε2": {"0.5 eV": 52, "0.75 eV": 31, "1 eV": 26, "1.25 eV": 24, "1.5 eV": 22, "2 eV": 16, "3 eV": 12, "5 eV": 11}, "colour_CIELAB": {"L*": 73, "a*": 0, "b*": 6, "C*": 6}, "sunlight_absorbed_by_an_opaque_piece_percent": 49, "daylight_through_a_10_nm_film_percent": 31, "width_of_hyperbolic_range_eV": 0.0, "absorption_of_a_small_sphere_in_water_um2_per_um3": {"400 to 700 nm": 15, "700 to 1350 nm": 6.0}, "mean_interband_ε2_from_800_to_2500_nm": 29}, "structure": {"cell": {"a": 9.018, "b": 12.372, "c": 3.601}, "sites": [["Zr", "4i", 0, 0.2919, 0], ["Zr", "8q", 0.204, 0.1371, 0.5], ["C", "4e", 0.25, 0.25, 0], ["Bi", "2a", 0, 0, 0], ["Bi", "2c", 0.5, 0, 0.5]], "relaxed_in": "r²SCAN", "starting_structure": "a calculated one from the Alexandria database"}, "ground_state": {"method": "r²SCAN", "program": "dft", "energy_above_hull_meV_per_atom": 85, "magnetic_order": "none"}, "notes_on_the_results": {"notes": ["The free electrons' plasma energy is 3.03 eV (2.4 along a, 2.5 along b and 3.9 along c). The plasmon is given for light polarised along c, where the crystal conducts best. That polarisation's ε₁ first rises through zero at 1.72 eV, but with an ε₂ of 13 that is too damped to count as a plasmon. The lowest zero that is sharp, or has little loss, is the plasmon at 17.24 eV.", "Up to 8 eV, the mean ε₂ of the transitions between bands has a local peak of 14 at 4.6 eV. For light polarised along c, the ε₂ of the transitions between bands is already over 1 at 0.3 eV, the lowest energy that is looked at, so no onset is given. A clear window, in which it stays under 1 just above the plasmon, is looked for only where the plasmon lies under 5 eV.", "At 633 nm, depending on the polarisation, it reflects 47% along a, 52% along b and 44% along c, a contrast of 8 points.", "The absorption of a small sphere of it in water has no strong, clear peak between 0.5 and 5 eV, but rises to 47 μm² per μm³ by 5 eV. The sphere's plasmon needs ε₁ near −3.5 and a small ε₂.", "From 0.44 eV to 1.71 eV, ε₁ is negative for one polarisation and positive for another, and that is the widest of several such stretches. But to count as hyperbolic it has to be larger in size than ε₂ in both, and no such range is 0.05 eV wide. Within that stretch it comes nearest at 1.20 eV, where ε is 9.6 + 27i along a, 12 + 23i along b and −8.6 + 24i along c.", "The remaining notes are on the crystal's structure and ground state.", "The crystal lies 85 meV per atom above another structure of this formula, one from OQMD in space group Cmcm."]}, "run_times": {"this_property": ["r²SCAN single point with independent-particle optics (10 atoms, 288 k-points, 144-point k-mesh for the optics, 144 bands, k·p interpolation between the k-points): 96 s on 4 vCPUs (Intel Xeon)."]}}